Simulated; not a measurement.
{"formula": "YSc5", "space_group": "R32", "property": "orbital make-up of the electronic states", "method": {"name": "r²SCAN, with Löwdin's projections of the states", "program": "our DFT code", "known_error": "In our tests on 61 crystals, our DFT code and VASP agreed within 0.05 eV on a centre and 1 point on a share nine times in ten, but another choice of orbitals often changes a share by 10 to 60% of itself, and typically moves a centre by 0.1 eV, or by 0.3 for an early metal's d and 0.7 for a metal's p."}, "notes": ["Our DFT code projects the states on free atoms' orbitals, made orthogonal by Löwdin's method, and our own script averages over energy, so counts and shares are approximate.", "A shell's centre is the mean energy of the middle 80% of its filled states, over all its element's atoms, and its marks are the means around their 10% and 90% points. Its count includes its share of the bonds, so a formally empty shell has one too.", "Energies are from the Fermi level, and states are counted down to −17 eV. A shell may have gaps between its marks, so its centre is a mean and needn't be a level. Weight in a distant band can pull a mark far out, and the centre too.", "Densities of states are of both spins, and are converged to about 5%, except beside narrow peaks and in dips. Those at the Fermi level are averaged over about 0.1 eV, so beside a steep edge they take in its tail.", "The rest of the states lies in shells that aren't named, such as most elements' outer s, or in no orbital, as between the atoms. Most metals' empty p shells aren't projected on, so their neighbours' counts and shares take in part of that weight.", "The d shells of Y and Sc are wide enough to take in part of the neighbours' states, so their weight in the filled states and at the Fermi level can be too high.", "The remaining notes are on the crystal's structure and ground state.", "r²SCAN can give a metal moments that are too large, or that the real one lacks, and can choose the wrong order."], "structure": {"cell": {"a": 5.803, "c": 16.267}, "sites": [["Y", "3a", 0, 0, 0], ["Sc", "6c", 0, 0, 0.3317], ["Sc", "9e", 0.6741, 0, 0.5]], "relaxed_in": "r²SCAN", "starting_structure": "a calculated one from the Alexandria database"}, "values": {"filled_shells": {"Y 4d": {"electrons_per_atom": 2.4, "centre_eV": -1.14, "lower_mark_eV": -2.4, "upper_mark_eV": -0.3}, "Sc 3d": {"electrons_per_atom": 1.8, "centre_eV": -0.93, "lower_mark_eV": -2.0, "upper_mark_eV": -0.2}}, "states_at_the_fermi_level_per_eV_per_atom": 0.84, "mean_states_per_eV_per_atom_in_ranges_from_the_fermi_level": {"−1.5 to 0 eV": 1.19, "−0.3 to 0 eV": 0.86, "0 to 0.3 eV": 1.03, "0 to 1.5 eV": 1.73}, "shares_at_the_fermi_level_percent": {"Sc 3d": 75, "Y 4d": 14, "the rest": 11}, "states_at_the_fermi_level_per_eV_per_atom_of_its_element": {"Y 4d": 0.7, "Sc 3d": 0.76}}, "ground_state": {"method": "r²SCAN", "program": "our DFT code", "energy_above_hull_meV_per_atom": 28, "magnetic_order": "ferromagnetic"}, "notes_on_the_results": {"notes": ["Within 1.5 eV of the Fermi level the density of states, per eV and atom and averaged over about 0.1 eV, is highest (2.50) at +1.30 eV. Within 1.5 eV of the Fermi level it is lowest (0.81) at −0.05 eV."]}, "run_times": {"this_property": ["Our DFT code, r²SCAN single point with density of states (6 atoms, 8×8×8 k-mesh, 14×14×14 k-mesh for the density of states, spin-polarised): 37 s on 16 vCPUs (AMD EPYC)."]}}